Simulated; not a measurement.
{"formula": "BaGeRuO6", "space_group": "P312", "property": "band gap and magnetic moments under pressure", "method": {"name": "r²SCAN, from cells of slightly less and more volume with the shape and atoms relaxed, at 0 K", "program": "dft", "known_error": "In our tests of r²SCAN on nine mostly stiff crystals without moments, the gap's dE/d ln V was on average 1.0 eV from the measured one and its dE/dP 7 meV per GPa, though a soft crystal's error per GPa can be many times that, and those tests say nothing of a magnet's slopes."}, "notes": ["The remaining notes are on the crystal's structure and ground state.", "r²SCAN can choose the wrong magnetic order, or give one to a crystal that really has none."], "caution": "Some of these results are doubtful; see the notes after them.", "values": {"gap_slope_with_pressure_meV_per_GPa": -3.4, "gap_slope_with_log_volume_eV": 0.31, "least_direct_gap_slope_with_log_volume_eV": 0.31, "log_moment_slope_with_log_volume": 0.13, "hydrostatic_bulk_modulus_GPa": 91.6}, "structure": {"cell": {"a": 5.11, "c": 5.733}, "sites": [["Ba", "1a", 0, 0, 0], ["Ge", "1d", "1/3", "2/3", 0.5], ["Ru", "1f", "2/3", "1/3", 0.5], ["O", "6l", 0.0019, 0.3973, 0.311]], "relaxed_in": "r²SCAN", "starting_structure": "a calculated one from the Alexandria database"}, "ground_state": {"method": "r²SCAN", "program": "dft", "energy_above_hull_meV_per_atom": 55, "band_gap_eV": 0.48, "magnetic_order": "antiferromagnetic"}, "notes_on_the_results": {"notes": ["With 2% less and more volume (steps of 0.02 in ln V), and the shape and atoms relaxed, in the same magnetic order, the pressure changes by +1.91 and −1.75 GPa, which is a bulk modulus of 91.6 GPa. Each 1% of volume changes a by 0.18% and c by 0.63%.", "The r²SCAN gap changes by −6 meV when squeezed and by +6 meV when stretched, so dE/d ln V is 0.31 eV and dE/dP is −3.4 meV per GPa.", "The gap stays direct, so the least direct gap has nearly the same slope.", "The integral of the spin density's size, which is 0.23 μB per atom, changes by −0.27% when squeezed and by +0.25% when stretched, so d ln m/d ln V is 0.13.", "In this method a strain lowers the structure's energy, so it is mechanically unstable, and these results are for it with its symmetry kept.", "A slope of under 1 eV in the volume is within the method's error, so even its sign is unsure.", "The remaining notes are on the crystal's structure and ground state.", "In its magnetic order, a distortion strains the crystal by up to 2.9% and shifts atoms by up to 0.07 Å, which is averaged out in the structure that is given.", "Without a U, the gap in r²SCAN of a compound with moments on an open d shell can be several times too narrow.", "The ground state leaves out spin–orbit coupling, which is strong on Ru, and can change or remove the moments, and with them the order and any gap."]}, "run_times": {"this_property": ["r²SCAN relaxation in a fixed cell, 7 runs (18 atoms, 150 k-points, spin-polarised): from 30 s (2 steps) to 62 s (6 steps) on 16 vCPUs (AMD EPYC), summing to 5.3 min.", "r²SCAN single point with band energies, 3 runs (18 atoms, 150 k-points, bands at 47 k-points, spin-polarised): 32 to 34 s each on 16 vCPUs (AMD EPYC), summing to 99 s.", "Together these used 1.8 vCPU-hours."]}}